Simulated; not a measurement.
{"formula": "Ba2Au4Ga3Ge", "space_group": "P-4m2", "property": "Mössbauer parameters", "of": {"nucleus": "197Au"}, "method": {"name": "r²SCAN", "program": "dft", "known_error": "Those of linear gold(I) were 11 to 38% too small, and those of square-planar gold(III) up to 1.9 mm/s off, most of all where the measured one is near zero."}, "notes": ["Spin–orbit coupling is left out, which can move the gradients at and beside Au. In our tests it moved some heavy elements' by next to nothing, and Bi's in Bi₂Se₃ by over half.", "Where the asymmetry is near 1, the signs and Vzz's axis say little.", "The line was fitted to shifts from −1.47 to +2.45 mm/s, so one outside that range may be further off."], "structure": {"cell": {"a": 4.712, "c": 10.29}, "sites": [["Ba", "2g", 0, 0.5, 0.2535], ["Au", "1a", 0, 0, 0], ["Au", "1b", 0.5, 0.5, 0], ["Au", "2g", 0, 0.5, 0.6253], ["Ga", "1c", 0.5, 0.5, 0.5], ["Ga", "2g", 0, 0.5, 0.8831], ["Ge", "1d", 0, 0, 0.5]], "relaxed_in": "r²SCAN", "starting_structure": "a calculated one from the Alexandria database"}, "values": {"sites": {"Au1": {"isomer_shift_mm_per_s": null, "quadrupole_splitting_mm_per_s": 2.08, "Vzz_1e21_V_per_m2": 19.6, "asymmetry": 0, "Vzz_axis": "along c"}, "Au2": {"isomer_shift_mm_per_s": null, "quadrupole_splitting_mm_per_s": 2.0, "Vzz_1e21_V_per_m2": 18.9, "asymmetry": 0, "Vzz_axis": "along c"}, "Au3": {"isomer_shift_mm_per_s": null, "quadrupole_splitting_mm_per_s": 0.68, "Vzz_1e21_V_per_m2": 5.63, "asymmetry": 0.93, "Vzz_axis": "at right angles to c"}}}, "ground_state": {"method": "r²SCAN", "program": "dft", "energy_above_hull_meV_per_atom": 14, "magnetic_order": "none"}, "notes_on_the_results": {"notes": ["The parameters are for atoms at rest. Velocities are for the γ ray of 77.3 keV. The splitting has the sign of eQVzz, for the ground level's tabulated quadrupole moment Q of +547 mb (Stone, IAEA, INDC(NDS)-0833, 2021). A site's number counts its element's sites in the structure's order.", "At Au1 the isomer shift comes out as +4.40 mm/s.", "At Au2 the isomer shift comes out as +4.34 mm/s.", "At Au3 the isomer shift comes out as +4.01 mm/s.", "By Löwdin's projections in the DFT code, Au1's d orbitals hold 9.62 electrons, and dxy + dx²−y² − (dxz + dyz)/2 − dz² is −0.02, with z along the axis of Vzz; Au2's d orbitals hold 9.62 electrons, and dxy + dx²−y² − (dxz + dyz)/2 − dz² is −0.02, with z along the axis of Vzz; Au3's d orbitals hold 9.55 electrons, and dxy + dx²−y² − (dxz + dyz)/2 − dz² is +0.01, with z along the axis of Vzz. These counts move charge from anions to cations, so they compare only between sites with like neighbours, and to about 0.03 electron. A positive imbalance makes Vzz more positive, but uneven p orbitals, which aren't counted, often outweigh it.", "The isomer shift is against a source in Pt, from the density at the nucleus by a straight line that is fitted to the measured shifts of 12 sites. It misses those by nearly a fifth of their range, so the shift isn't given as a value."]}, "run_times": {"this_property": ["r²SCAN single point with electric field gradients (10 atoms, 1,800 k-points): 1.8 min on 4 vCPUs (Intel Xeon).", "r²SCAN single point with electric field gradients on a coarser k-mesh as a check (10 atoms, 784 k-points): 1.8 min on 4 vCPUs (Intel Xeon).", "r²SCAN single point (10 atoms, 384 k-points): 46 s on 4 vCPUs (AMD EPYC).", "Together these used 17 vCPU-minutes."]}}